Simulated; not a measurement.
{"formula": "Ra2Cu2NpS5", "space_group": "C2/m", "property": "electric field gradients and quadrupole couplings", "method": {"name": "r²SCAN", "program": "dft", "known_error": "In our tests on 74 crystals, none a known magnet or with a U, 83 quadrupole couplings lay typically 10% from the measured ones, but small ones can be far off, and in four salts with nearly degenerate d orbitals Fe's Mössbauer splittings were mostly 1.6 to 3 times too large."}, "notes": ["The gradients are for atoms at rest. Vzz is the tensor's principal value of largest size. A coupling is the size of eQVzz/h, for the isotope's tabulated quadrupole moment Q (Stone, IAEA, INDC(NDS)-0833, 2021). A site's number counts its element's sites in the structure's order.", "Spin–orbit coupling is left out, which can move the gradients at and beside Np. In our tests it moved some heavy elements' by next to nothing, and Bi's in Bi₂Se₃ by over half.", "We haven't compared a gradient at Ra with measurement, so the known error doesn't cover it.", "The gradients are those of the magnetic state, whose order, uneven filling of the orbitals or slight distortion can give a site a gradient or an asymmetry that the structure's symmetry forbids. Where it makes a site's atoms differ, the largest is given. An NQR line leaves out the hyperfine field of that order, which would split it.", "The remaining notes are on the crystal's structure and ground state.", "Nearly all the compounds of Ra from which the hull is built are copies of like elements' compounds, so a missing competing phase is likelier than usual.", "A partly filled 5f shell has several states in r²SCAN, and a calculation can end in one that is up to 0.1 eV per atom above the lowest, with another gap and another ranking of the magnetic orders.", "The ground state's moments on neptunium are the spins alone, without the orbital moments that spin–orbit coupling brings. The real moments on neptunium, and their order, may be quite different, or they may vanish.", "r²SCAN puts the filled 5f levels of neptunium too high and the empty ones too low, so the real gap may be much wider than r²SCAN's.", "r²SCAN can choose the wrong magnetic order, or give one to a crystal that really has none."], "caution": "The crystal's structure or ground state is in some doubt; see the notes after the results.", "values": {"sites": {"Ra": {"Vzz_1e21_V_per_m2": -16.0, "asymmetry": 0.07}, "Cu": {"Vzz_1e21_V_per_m2": 1.87, "asymmetry": 0.09, "Vzz_axis": "towards a neighbouring S", "isotope": "63Cu", "quadrupole_coupling_size_MHz": 9.97, "highest_NQR_line_MHz": 4.99}, "Np": {"Vzz_1e21_V_per_m2": null}, "S1": {"Vzz_1e21_V_per_m2": 8.23, "asymmetry": 0.36, "isotope": "33S", "quadrupole_coupling_size_MHz": 13.8, "highest_NQR_line_MHz": 7.05}, "S2": {"Vzz_1e21_V_per_m2": 5.24, "asymmetry": 0.4, "isotope": "33S", "quadrupole_coupling_size_MHz": 8.79, "highest_NQR_line_MHz": 4.51}, "S3": {"Vzz_1e21_V_per_m2": 3.25, "asymmetry": 0.21, "isotope": "33S", "quadrupole_coupling_size_MHz": 5.45, "highest_NQR_line_MHz": 2.75}}}, "structure": {"cell": {"a": 13.986, "b": 4.117, "c": 9.415, "beta": 115.66}, "sites": [["Ra", "4i", 0.1786, 0, 0.699], ["Cu", "4i", 0.4506, 0, 0.7045], ["Np", "2a", 0, 0, 0], ["S", "2d", 0, 0.5, 0.5], ["S", "4i", 0.1375, 0, 0.3047], ["S", "4i", 0.3922, 0, 0.0638]], "relaxed_in": "r²SCAN", "starting_structure": "a guess, made by putting other elements into another crystal's structure, with its cell estimated from like compounds, by learned potentials and a fit to DFT's volumes"}, "ground_state": {"method": "r²SCAN", "program": "dft", "energy_above_hull_meV_per_atom": 0, "magnetic_order": "antiferromagnetic", "kind_of_order_is_decided_in_this_method": false}, "notes_on_the_results": {"notes": ["In 10²¹ V/m², Vzz comes out as +16.1 (asymmetry 0.55) at Np. That isn't given as a value, since the f shell may be partly filled, and this calculation can't be relied on for which of its orbitals are filled.", "By Löwdin's projections, Cu's d orbitals hold 9.75 electrons, and dxy + dx²−y² − (dxz + dyz)/2 − dz² is +0.02, with z along the axis of Vzz. These counts move charge from anions to cations, so they compare only between sites with like neighbours, and to about 0.03 electron. A positive imbalance makes Vzz more positive, but uneven p orbitals, which aren't counted, often outweigh it.", "The remaining notes are on the crystal's structure and ground state.", "The magnetic order is undecided, since the lowest states are too close to rank with confidence.", "The gap depends on the order: in r²SCAN and on the same k-points, another state, with a net moment of 3.0 μB per formula unit, has a gap that is 0.06 eV narrower."]}, "run_times": {"this_property": ["r²SCAN single point with electric field gradients (20 atoms, 96 k-points, spin-polarised): 7.5 min on 16 vCPUs (Intel Xeon).", "r²SCAN single point (20 atoms, 96 k-points, spin-polarised): 9.8 min on 16 vCPUs (Intel Xeon).", "Together these used 4.6 vCPU-hours."]}}